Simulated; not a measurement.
{"formula": "Zr4InSbN2", "space_group": "P-6m2", "property": "optical response and colour of a metal", "method": {"name": "r²SCAN", "program": "dft", "known_error": "In our tests on 21 metals, its reflectance near 633 nm missed the measured one by 4 percentage points in the median, but by 19 to 28 in copper, TiN and AuAl₂, and in an earlier test by 38 in VN."}, "notes": ["The spectrum is that of independent particles, without local fields or spin–orbit coupling. The free electrons' damping isn't calculated, but taken as 0.1 eV. The transitions between bands are smeared by 0.1 eV, and their lifetimes, which would smooth peaks and dips, are left out.", "A reflectance is a flat surface's at normal incidence, and the colour is that of its mirror reflection in daylight. They and ε are means over polarisations. The film is free-standing and has that mean ε, and the sunlight is AM1.5G. The sphere is far smaller than the wavelength, and a value for a range is a mean over photon energy.", "The lowest plasmon is taken as the first energy at which ε₁ rises through zero with an ε₂ under 2, or under 5 if that zero is sharp. The strongest peak of energy loss can lie far higher. Over 8 eV ε₁ often grazes zero, so the plasmon can be many eV wide, and another zero could have counted. Its energy hasn't been tested against measurement."], "structure": {"cell": {"a": 3.388, "c": 14.093}, "sites": [["Zr", "2g", 0, 0, 0.3434], ["Zr", "2h", "1/3", "2/3", 0.1739], ["In", "1a", 0, 0, 0], ["Sb", "1d", "1/3", "2/3", 0.5], ["N", "2i", "2/3", "1/3", 0.2561]], "relaxed_in": "r²SCAN", "starting_structure": "a calculated one from the Open Quantum Materials Database"}, "values": {"unscreened_plasma_energy_of_free_electrons_eV": 3.69, "least_unscreened_plasma_energy_over_polarisations_eV": 2.34, "polarisation_of_plasmon_and_onset": "across c", "lowest_plasmon_eV": 14.64, "interband_onset_eV": null, "reflectance_percent": {"450 nm": 53, "550 nm": 55, "633 nm": 56, "650 nm": 57}, "permittivity_at_633_nm": {"ε1": -0.88, "ε2": 22}, "interband_ε2": {"0.5 eV": 61, "0.75 eV": 37, "1 eV": 30, "1.25 eV": 28, "1.5 eV": 24, "2 eV": 21, "3 eV": 13, "5 eV": 7.1}, "plasmonic_quality_−ε1/ε2_at_633_nm": 0.04, "colour_CIELAB": {"L*": 79, "a*": -1, "b*": 2, "C*": 2}, "sunlight_absorbed_by_an_opaque_piece_percent": 42, "daylight_through_a_10_nm_film_percent": 22, "width_of_hyperbolic_range_eV": 0.0, "absorption_of_a_small_sphere_in_water_um2_per_um3": {"400 to 700 nm": 15, "700 to 1350 nm": 5.2}, "mean_interband_ε2_from_800_to_2500_nm": 33}, "ground_state": {"method": "r²SCAN", "program": "dft", "energy_above_hull_meV_per_atom": 101, "magnetic_order": "none"}, "notes_on_the_results": {"notes": ["The free electrons' plasma energy is 3.69 eV (4.2 across c and 2.3 along c). The plasmon is given for light polarised across c, where the crystal conducts best. That polarisation's ε₁ first rises through zero at 1.40 eV, but with an ε₂ of 24 that is too damped to count as a plasmon. The lowest zero that is sharp, or has little loss, is the plasmon at 14.64 eV.", "Up to 8 eV, the mean ε₂ of the transitions between bands has local peaks of 8.3 at 5.4 eV and 7.6 at 7.6 eV. For light polarised across c, the ε₂ of the transitions between bands is already over 1 at 0.3 eV, the lowest energy that is looked at, so no onset is given. A clear window, in which it stays under 1 just above the plasmon, is looked for only where the plasmon lies under 5 eV.", "At 633 nm, by axis, ε is −3.9 + 23i across c and 5.1 + 21i along c. Depending on the polarisation, it reflects 59% across c and 51% along c, a contrast of 8 points.", "Between 0.5 and 5 eV, a small sphere of it in water absorbs with its most prominent peak at 4.44 eV, where its cross-section for each volume is 62 μm² per μm³ and ε is −1.2 + 6.5i for the polarisation that absorbs most. The sphere's plasmon needs ε₁ near −3.5 and a small ε₂.", "From 1.77 eV to 3.03 eV, ε₁ is negative for one polarisation and positive for another, and that is the widest of several such stretches. But to count as hyperbolic it has to be larger in size than ε₂ in both, and no such range is 0.05 eV wide. Within that stretch it comes nearest at 2.30 eV, where ε is −4.1 + 19i across c and 4.2 + 20i along c."]}, "run_times": {"this_property": ["r²SCAN single point with independent-particle optics (8 atoms, 507 k-points, 107 bands, k·p interpolation between the k-points): 2.5 min on 4 vCPUs (Intel Xeon)."]}}